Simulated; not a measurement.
{"formula": "Sr8AgN2", "space_group": "C2/m", "property": "Bader charges", "method": {"name": "r²SCAN+rVV10, with Bader's analysis of the density", "program": "our DFT code", "known_error": "In our tests on over 100 crystals, our DFT code's and VASP's mean charges of an element differed by 0.01 e in the median, and by about 0.3 e at most, in perchlorates, where our DFT code's match a calculation with all the electrons."}, "notes": ["Sites are numbered by element in the order of the structure's list, and are given only where an element's atoms differ by 0.05 e or more.", "A Bader charge is not an oxidation state: in a salt it's usually smaller, and in an alloy it also counts how the atoms share the space.", "Our own script averages the atoms' charges, and gives any maximum of the density on a bond between two like atoms of a non-metal or metalloid to those atoms.", "Electrons between the atoms, as in an electride, count as an atom's unless the density has a maximum there."], "caution": "The crystal's structure or ground state is in some doubt; see the notes after the results.", "values": {"mean_charges_e": {"Sr": 0.76, "Ag": -1.85, "N": -2.11}, "charges_of_unlike_sites_e": {"Sr1": 0.72, "Sr2": 0.95, "Sr3": 0.68}, "mean_basin_volumes_Å3": {"Sr": 45.0, "Ag": 60.2, "N": 29.7}}, "structure": {"cell": {"a": 13.43, "b": 10.428, "c": 6.85, "beta": 91.38}, "sites": [["Sr", "4i", 0.1866, 0, 0.2935], ["Sr", "4i", 0.3718, 0, 0.7455], ["Sr", "8j", 0.1219, 0.1885, 0.745], ["Ag", "2a", 0, 0, 0], ["N", "4i", 0.2038, 0, 0.6362]], "relaxed_in": "r²SCAN+rVV10", "starting_structure": "a calculated one from the Alexandria database"}, "ground_state": {"method": "r²SCAN+rVV10", "program": "our DFT code", "energy_above_hull_meV_per_atom": 137, "magnetic_order": "none"}, "notes_on_the_results": {"notes": ["The remaining notes are on the crystal's structure and ground state.", "The crystal's relaxation moved far from the starting structure."]}, "run_times": {"this_property": ["Our DFT code, r²SCAN+rVV10 single point with Bader charges (11 atoms, 192 k-points): 27 s on 16 vCPUs (Intel Xeon)."]}}